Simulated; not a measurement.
{"material": "amorphous Sn₄₁Zn₄₀In₁₉ oxide", "family": "amorphous oxide semiconductors", "design": {"base": "Sn", "second": "Zn", "second_percent": 40, "third": "In", "third_percent": 19, "fourth": null, "fourth_percent": 0}, "nominal_atomic_percent": {"In": 7.58, "O": 60.08, "Sn": 16.37, "Zn": 15.97}, "method": "One cell of this glass, which learned potentials quenched from the melt and DFT then relaxed. One cell's values scatter about the glass's. Springs kept the hot anions from pairing. So fast a quench leaves more disorder than a real glass has, and the composition may really crystallise or unmix. VASP then calculated the cells in r²SCAN+rVV10 at one k-point, without spin. A cell counts as relaxed if no force is over 0.15 eV/Å. A learned potential proposes how the ions follow a strain or a field, and directions in which it slides are pinned. That can leave one cell's modulus a fifth too high. The moduli are Voigt's averages, an upper bound. Neighbours are counted within 1.32 times the cation's usual distance to its three nearest anions, and their means are over the cations. The mean bond length averages each kind of bond's median. The formation energy is from the elements' crystals and molecules, whose runs had their own cutoff and k-meshes, with no correction. The electrons' responses are plain r²SCAN's. ε∞ is from our DFT code, by perturbation theory on a 3×3×3 mesh, with the cells as VASP had relaxed them. The ions' part of κ is VASP's, with Born charges from a finite field at one k-point. The spectrum is VASP's, of independent electrons on a 3×3×3 mesh, with the empty bands raised by HSE06's shift. Tauc's line is fitted where α is 30,000 to 200,000 per cm, and no gap is given where it ends well below the cells' lowest transitions. The index is at 633 nm, from our DFT code's ε∞, with that spectrum's dispersion.", "check_against_measurements": {"summary": "Against measurements on dense films and bulk glasses of oxides and oxynitrides, this method's mean error, and its root-mean-square error in a change, were: density 1% low and 5% (45 cases); Young's modulus 18% low and 21% (29 cases); index 1% high and 3% (34 cases); dielectric constant κ 3% low and 37% (76 cases); Tauc gap 13% low and 23% (31 cases, and 1 with no value). Over amorphous materials of all sorts, they were 1% high and 2% for 50 bond lengths, and 1% high and 13% for 53 coordination numbers. No formation energy or thermal conductivity was compared. Those cases had ε∞ from VASP's finite field at one k-point, so the index and κ with our DFT code's ε∞ haven't been compared with measurements.", "properties": {"density": {"bar": "met", "least_change_taken_as_resolved": "12%"}, "Young's modulus": {"bar": "missed, with an error in a change of 21% (23% among films), against a bar of 11% and 64% for predicting no change", "least_change_taken_as_resolved": "26%"}, "refractive index": {"bar": "missed, with an error in a change of 4.1% among films, against a bar of 3.5% and 19% for predicting no change", "least_change_taken_as_resolved": "7%"}, "dielectric constant κ": {"bar": "missed, with an error in a change of 37% (45% among films), against a bar of 15% and 90% for predicting no change", "least_change_taken_as_resolved": "57%"}, "mean bond length": {"bar": "missed, with an error in a change of 2.7% among films, against a bar of 2% and 22% for predicting no change", "least_change_taken_as_resolved": "4%"}, "mean coordination number": {"bar": "missed, with an error in a change of 13% (15% among films), against a bar of 10% and 69% for predicting no change", "least_change_taken_as_resolved": "17%"}}}, "atoms_in_the_cell": {"In": 8, "O": 62, "Sn": 17, "Zn": 16}, "density_g_per_cm3": 6.39, "youngs_modulus_gpa": 101.954, "mean_coordination": 5.22, "mean_bond_length_angstrom": 2.062, "formation_energy_ev_per_atom": -1.693, "static_dielectric_constant": 15.885, "refractive_index": 2.153, "bulk_modulus_gpa": 110.957, "shear_modulus_gpa": 37.849, "electronic_dielectric_constant": 4.351, "hse06_gap_between_levels_at_gamma_ev": 2.087, "failures": [], "structure_from_the_learned_potential": {"cubic_cell_side_angstrom": 10.923, "positions_angstrom": {"In": [[9.225, 5.855, 6.138], [7.106, 2.12, 3.537], [9.696, 9.073, 4.949], [1.687, 6.887, 9.732], [10.814, 0.41, 1.459], [7.429, 3.589, 8.398], [3.345, 5.441, 1.729], [2.366, 8.891, 1.745]], "O": [[10.475, 10.463, 10.483], [8.474, 1.012, 10.592], [8.377, 6.022, 4.141], [2.359, 8.766, 10.584], [8.375, 1.635, 7.807], [0.635, 2.661, 5.486], [5.853, 0.88, 9.151], [5.498, 9.033, 7.944], [1.742, 0.744, 0.414], [2.758, 2.015, 6.721], [3.995, 7.641, 2.211], [9.216, 1.36, 2.545], [10.543, 0.042, 5.194], [7.816, 10.298, 6.077], [2.53, 10.498, 5.567], [5.234, 7.637, 10.366], [3.287, 10.613, 2.771], [4.861, 6.076, 7.723], [7.987, 3.85, 2.49], [8.192, 8.872, 3.566], [6.709, 1.983, 1.337], [4.88, 9.194, 5.057], [7.702, 6.744, 9.645], [3.622, 2.045, 3.902], [6.073, 0.386, 3.786], [0.407, 2.249, 8.872], [3.232, 10.668, 8.633], [9.506, 7.869, 6.575], [8.458, 3.94, 10.18], [5.265, 4.788, 1.851], [7.374, 5.04, 6.861], [3.478, 4.708, 6.067], [9.586, 5.813, 1.074], [10.648, 7.474, 9.347], [0.563, 5.636, 5.829], [3.247, 5.734, 10.551], [5.172, 0.568, 6.542], [4.267, 1.695, 0.702], [2.176, 3.5, 1.173], [2.564, 7.94, 7.802], [5.553, 6.274, 4.652], [10.542, 7.484, 3.713], [5.796, 4.385, 10.045], [3.327, 2.868, 9.326], [0.433, 5.04, 10.216], [0.645, 9.669, 2.523], [0.161, 10.592, 7.971], [6.032, 3.701, 4.496], [1.412, 6.318, 1.849], [2.088, 5.228, 8.226], [9.683, 4.929, 8.009], [1.031, 1.468, 3.052], [8.364, 9.874, 8.833], [9.333, 8.517, 0.997], [5.366, 3.332, 7.612], [6.565, 9.85, 0.681], [2.427, 7.299, 4.799], [10.77, 4.381, 3.212], [10.518, 2.736, 0.776], [2.489, 4.659, 3.656], [6.974, 6.791, 1.864], [8.691, 2.509, 4.949]], "Sn": [[2.523, 3.234, 5.107], [6.723, 10.622, 7.724], [2.814, 1.591, 1.994], [4.191, 1.538, 8.066], [9.837, 0.929, 9.051], [8.512, 2.711, 0.877], [10.361, 2.509, 3.868], [6.688, 5.24, 3.275], [5.526, 4.842, 6.121], [0.336, 4.563, 1.24], [4.268, 0.187, 4.612], [9.463, 5.877, 9.873], [8.408, 9.803, 10.856], [2.36, 6.372, 6.597], [0.999, 6.057, 3.884], [4.059, 4.704, 9.015], [8.916, 7.261, 2.477]], "Zn": [[6.183, 7.312, 8.579], [5.362, 3.259, 0.675], [0.462, 4.088, 8.3], [1.186, 0.773, 6.644], [3.646, 9.391, 6.911], [5.773, 0.598, 0.252], [1.729, 2.464, 10.344], [4.124, 8.996, 9.547], [5.636, 8.248, 1.259], [8.94, 0.96, 6.006], [6.741, 9.586, 4.515], [10.069, 8.826, 8.123], [6.401, 6.015, 0.055], [1.287, 10.576, 4.082], [4.261, 7.603, 4.17], [1.539, 10.383, 9.693]]}}, "structure_relaxed_by_dft": {"cubic_cell_side_angstrom": 10.893, "positions_angstrom": {"In": [[9.199, 5.829, 6.117], [7.085, 2.108, 3.525], [9.675, 9.065, 4.936], [1.686, 6.868, 9.712], [10.772, 0.392, 1.455], [7.359, 3.547, 8.398], [3.345, 5.423, 1.724], [2.324, 8.813, 1.757]], "O": [[10.455, 10.422, 10.441], [8.451, 0.994, 10.57], [8.372, 5.989, 4.131], [2.356, 8.736, 10.568], [8.31, 1.61, 7.787], [0.619, 2.689, 5.484], [5.838, 0.898, 9.125], [5.484, 9.017, 7.923], [1.724, 0.746, 0.415], [2.731, 2.031, 6.719], [3.978, 7.604, 2.213], [9.183, 1.35, 2.54], [10.517, 0.068, 5.165], [7.802, 10.256, 6.05], [2.523, 10.483, 5.566], [5.227, 7.622, 10.348], [3.256, 10.566, 2.768], [4.848, 6.068, 7.702], [7.988, 3.842, 2.482], [8.176, 8.844, 3.55], [6.689, 1.982, 1.333], [4.869, 9.164, 5.05], [7.695, 6.755, 9.64], [3.611, 2.043, 3.893], [6.061, 0.372, 3.767], [0.387, 2.239, 8.825], [3.215, 10.638, 8.618], [9.519, 7.837, 6.544], [8.448, 3.917, 10.135], [5.274, 4.785, 1.822], [7.361, 5.004, 6.862], [3.475, 4.715, 6.036], [9.563, 5.798, 1.061], [10.622, 7.471, 9.357], [0.574, 5.607, 5.818], [3.254, 5.722, 10.526], [5.152, 0.582, 6.52], [4.258, 1.672, 0.71], [2.18, 3.5, 1.182], [2.528, 7.926, 7.786], [5.565, 6.268, 4.644], [10.523, 7.468, 3.71], [5.792, 4.362, 9.998], [3.306, 2.856, 9.324], [0.451, 5.013, 10.179], [0.619, 9.63, 2.527], [0.137, 10.564, 7.923], [6.011, 3.687, 4.481], [1.413, 6.333, 1.836], [2.093, 5.203, 8.199], [9.692, 4.949, 7.976], [1.024, 1.468, 3.052], [8.326, 9.827, 8.798], [9.337, 8.514, 1.011], [5.324, 3.316, 7.577], [6.549, 9.815, 0.68], [2.414, 7.302, 4.789], [10.752, 4.377, 3.202], [10.502, 2.723, 0.774], [2.497, 4.663, 3.639], [6.962, 6.785, 1.865], [8.659, 2.53, 4.946]], "Sn": [[2.515, 3.234, 5.097], [6.705, 10.609, 7.692], [2.795, 1.58, 1.988], [4.162, 1.535, 8.054], [9.798, 0.914, 9.014], [8.492, 2.701, 0.868], [10.326, 2.509, 3.86], [6.683, 5.223, 3.262], [5.521, 4.834, 6.104], [0.341, 4.56, 1.232], [4.257, 0.182, 4.596], [9.448, 5.854, 9.833], [8.38, 9.745, 10.808], [2.351, 6.361, 6.581], [1.002, 6.048, 3.877], [4.041, 4.685, 8.985], [8.905, 7.238, 2.47]], "Zn": [[6.17, 7.303, 8.565], [5.339, 3.241, 0.662], [0.474, 4.059, 8.213], [1.163, 0.786, 6.624], [3.626, 9.365, 6.902], [5.77, 0.594, 0.245], [1.68, 2.48, 10.315], [4.114, 8.98, 9.534], [5.616, 8.229, 1.28], [8.908, 0.967, 5.984], [6.72, 9.537, 4.497], [10.056, 8.79, 8.096], [6.372, 5.998, 0.065], [1.3, 10.535, 4.07], [4.256, 7.577, 4.165], [1.528, 10.344, 9.673]]}}, "run_times": ["r²SCAN response to a field in our DFT code, 4 runs (98 to 103 atoms): 27 to 32 s each on one H100."]}